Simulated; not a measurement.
{"formula": "SmTe", "space_group": "Fm-3m", "property": "the elastic constants, and the bulk, shear and Young's moduli, in a hybrid", "method": {"name": "small strains in a hybrid, starting from the crystal as relaxed in PBE0", "program": "dft", "run_in": "PBE0", "as_run": ["The DFT code strained the relaxed crystal in PBE0. Its stresses aren't corrected for its coarse k-mesh, since r²SCAN may not hold this insulator's state."], "in_general": "The crystal is strained slightly along each independent direction, in the hybrid that relaxed it and its own magnetic order. Each cell's atoms are relaxed on a coarse k-mesh, and r²SCAN's change of stress on a fine one corrects for that, except in a magnetic or correlated insulator, or where a strain nearly closes r²SCAN's gap. The moduli are Hill's means at 0 K. The DFT code relaxes the crystal and each strained cell's atoms, and gives the stresses. Our own scripts combine them and fit the constants.", "caveats": ["Its ground states have the 4f electrons of Sm in the valence, without multiplets, so a moment is a spin moment alone. The real Sm²⁺ ion has no moment in its ground state, since its orbital moment cancels its spin. So the magnetic order here isn't real, though in our tests with r²SCAN+U it moved the gap by 0.5 eV."]}, "notes": ["The DFT code strained the relaxed crystal in PBE0. Its stresses aren't corrected for its coarse k-mesh, since r²SCAN may not hold this insulator's state."], "values": {"bulk_modulus_in_GPa": 34, "shear_modulus_in_GPa": 23, "Young's_modulus_in_GPa": 56}, "structure": {"cell": {"a": 6.645}, "sites": [["Sm", "4a", 0, 0, 0], ["Te", "4b", 0.5, 0.5, 0.5]], "relaxed_in": "PBE0", "starting_structure": "a measured one from the Crystallography Open Database"}, "notes_on_the_results": {"notes": ["Elastic constants in GPa (atoms relaxed under strains of about 1%): C₁₁ = 85.4, C₁₂ = 8.3, C₄₄ = 16.1.", "A polycrystal, by Hill's mean: bulk modulus 34.0 GPa, shear modulus 23.0 GPa, Young's modulus 56.4 GPa, Poisson's ratio 0.22."]}, "run_times": {"this_calculation": ["PBE0 relaxation in a fixed cell for the elastic constants, 3 runs (2 atoms, 9×9×9 k-mesh, spin-polarised, 1 step): 1.8 to 4.1 min each on 16 vCPUs (AMD EPYC), summing to 8.1 min."]}}